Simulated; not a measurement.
{"formula": "ScIn2CrS6", "space_group": "R3", "property": "piezoelectric response", "method": {"name": "r²SCAN, from the Berry phases and stresses of strained cells, the Born charges and the vibrations at Γ, at 0 K, with those charges from Berry phases, and with the electronic permittivity in PBEsol+U (U = 2.8 eV on Cr), in its magnetic order and averaged over that order's domains", "program": "dft", "known_error": "In our tests of r²SCAN on three crystals like wurtzite, d₃₃ was 2 to 20% from the measured one, and a soft crystal's coefficients, or those whose electrons' and atoms' parts largely cancel, can be much further off; none of those tests was on a magnet."}, "notes": ["The coefficients are the independent ones of one structural domain, in Voigt's notation, with x along a and y in the plane of a and b. e is for a held strain, and d for a free crystal. Both change sign in the inverted crystal.", "The remaining notes are on the crystal's structure and ground state.", "r²SCAN can choose the wrong magnetic order, or give one to a crystal that really has none."], "caution": "Some of these results are doubtful; see the notes after them.", "structure": {"cell": {"a": 6.423, "c": 17.28}, "sites": [["Sc", "3a", 0, 0, 0], ["In", "3a", 0, 0, 0.2007], ["In", "3a", 0, 0, 0.7067], ["Cr", "3a", 0, 0, 0.5037], ["S", "9b", 0.0037, 0.6345, 0.7622], ["S", "9b", 0.0156, 0.3033, 0.5916]], "relaxed_in": "r²SCAN", "starting_structure": "a calculated one from the Alexandria database"}, "values": {"largest_longitudinal_e_C_per_m2": 0.44, "largest_longitudinal_d_pC_per_N": 5.3, "largest_shear_d_pC_per_N": 7.8, "size_of_hydrostatic_d_pC_per_N": 1.4, "largest_longitudinal_g_mV_m_per_N": 24.2, "largest_thickness_coupling_k2_percent": 0.7, "largest_shear_thickness_coupling_k2_percent": 1.2, "largest_clamped_film_e31f_C_per_m2": 0.46, "largest_harvesting_figure_GPa": 1.2, "e_C_per_m2": {"e11": -0.06, "e14": 0.13, "e15": 0.21, "e22": 0.17, "e31": 0.09, "e33": -0.44}, "d_pC_per_N": {"d11": -0.6, "d14": 3.0, "d15": 4.7, "d22": 2.1, "d31": 1.9, "d33": -5.3}, "elastic_constants_GPa": {"C11": 145, "C12": 67.6, "C13": 59.7, "C33": 128, "C44": 41.5, "C14": -3.4, "C15": -0.3}}, "ground_state": {"method": "r²SCAN", "program": "dft", "energy_above_hull_meV_per_atom": 54, "magnetic_order": "antiferromagnetic"}, "notes_on_the_results": {"notes": ["Those differ slightly, which adds to the error of any difference between the runs, and can by itself fail a check.", "Perturbation theory here doesn't take r²SCAN with spin, so the electronic permittivity, on which k² and g rest in part, is PBEsol+U's. HSE06 gave no electronic permittivity. The response to a field didn't converge with the k-points of our usual mesh, and no finer one was run. So PBEsol stood in for HSE06, with a U of 2.8 eV on Cr. In our tests PBEsol+U's value was 8 to 34% above HSE06's in seven magnets, and 81% in one with a narrow gap, so it doesn't compare well with another crystal's in HSE06.", "The longitudinal e is largest in size along c, at −0.44 C/m². Of that, +0.05 comes from the electrons with the atoms held, and −0.49 from the atoms' shifts, to which the vibration at 107 cm⁻¹ (53% In, 24% S and 16% Cr, by kinetic energy) gives −0.44.", "A plate's most nearly longitudinal thickness vibration has a coupling k² of up to 0.7%, with the plate's normal along c. Along it, the static permittivity with the cell held is 24.4, and the stiffness against stretching is 128 GPa. A shear thickness vibration's k² is up to 1.2%, with the normal along (x, y, z) = (0.07, 0.56, 0.83). Its motion is along (x, y, z) = (−0.15, 0.79, −0.60), with an e of 0.31 C/m² in size and a stiffness at zero field of 39.6 GPa. The static permittivity along that normal is 22.6.", "In a film that its substrate holds in the plane, the transverse coefficient e₃₁,f, which is the charge on its faces for a stretch in the plane, is up to 0.46 C/m² in size, with the film's normal along (x, y, z) = (−0.12, 0.88, 0.47). With that normal, e₃₁,f is −0.46 C/m² for a stretch along (x, y, z) = (0.54, −0.34, 0.77), against −0.10 for one across that. Of the −0.46, 0.00 comes from the electrons with the atoms held, and −0.46 from the atoms' shifts. The harvesting figure e₃₁,f²/ε is up to 1.2 GPa, with the normal along (x, y, z) = (−0.10, 0.89, 0.45), where the film's relative permittivity is 20.0.", "In size, the largest longitudinal d is 5.3 pC/N, along c. The largest voltage coefficient g of a plate with electrodes on its faces, which is d over the free crystal's permittivity, both along its normal, is 24.2 mV m/N, along c. The largest shear coefficient of any cut is 7.8 pC/N in size, with the field along (x, y, z) = (0.11, 0.55, 0.83), and the shear in a plane that contains the field. The hydrostatic coefficient, which is the polarisation that an equal pressure on all sides gives, is 1.4 pC/N in size. For a field along the polar axis, in whichever sense gives the larger result, the least of the three principal strain coefficients is −1.9 pC/N.", "For comparison, the crystal was relaxed again and calculated wholly in PBEsol, with a U of 2.8 eV on Cr. Its volume there is 2.0% smaller. Its gap on the k-mesh is then 1.35 eV. That gives a largest longitudinal e of 0.52 C/m² and d of 6.5 pC/N. That relaxation, and any run in PBEsol with phonons or Berry phases, count in this record's times, but not in its values.", "The remaining notes are on the crystal's structure and ground state.", "Without a U, the gap in r²SCAN of a compound with moments on an open d shell can be several times too narrow."]}, "run_times": {"this_property": ["r²SCAN finite-difference Γ-point phonons with their ground state (20 atoms, 36 k-points, spin-polarised): 18 min on 16 vCPUs (Intel Xeon).", "r²SCAN single point with Berry-phase polarisation, 74 runs (20 atoms, spin-polarised): from 24 s to 91 s (both of those: 75 k-points) on 16 vCPUs, summing to 70 min.", "HSE06 single point (20 atoms, 12 k-points, spin-polarised): 45 s on 16 vCPUs (Intel Xeon).", "HSE06 DFPT permittivity and Born charges with their ground state (20 atoms, 12 k-points, spin-polarised): 61 min on 32 vCPUs (Intel Xeon).", "PBEsol+U single point (20 atoms, 24 k-points, spin-polarised): 27 s on 4 vCPUs (Intel Xeon).", "PBEsol+U single point, 2 runs (20 atoms, 96 k-points, spin-polarised): 19 to 36 s each on 16 vCPUs.", "PBEsol+U single point with band energies, 7 runs (20 atoms, 96 k-points, spin-polarised): from 24 s (bands at 17 k-points) to 88 s (bands at 120 k-points) on 16 vCPUs (Intel Xeon), summing to 7.0 min.", "PBEsol+U DFPT permittivity and Born charges with their ground state (20 atoms, 12 k-points, spin-polarised): 1.7 min on 16 vCPUs (Intel Xeon).", "PBEsol+U DFPT permittivity and Born charges with their ground state (20 atoms, 60 k-points, further k-points of its own for the field's response, spin-polarised): 5.0 min on 16 vCPUs (Intel Xeon).", "PBEsol+U relaxation (20 atoms, 24 k-points, spin-polarised, 5 steps): 17 s on 16 vCPUs (Intel Xeon).", "PBEsol+U DFPT Γ-point phonons, permittivity and Born charges with their ground state (20 atoms, 60 k-points, further k-points of its own for the field's response, spin-polarised): 5.9 min on 16 vCPUs (Intel Xeon).", "PBEsol+U single point with Berry-phase polarisation, 13 runs (20 atoms, 120 k-points, spin-polarised): 13 to 61 s each on 16 vCPUs, summing to 7.5 min.", "Together these used 64 vCPU-hours."]}}